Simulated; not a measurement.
{"material": "amorphous In₂O₃ on Si", "family": "amorphous insulators on silicon, germanium and other cubic channels", "design": {"channel": "Si", "host": "In", "guest": null, "share": 0.2, "nitrogen": 0}, "what": "one periodic stack of amorphous In₂O₃ and Si(001), with two interfaces", "formula": "In52O94Si88", "method": "A stack is periodic, with two abrupt interfaces on Si(001), and has no native oxide, interlayer, hydrogen or fixed charge. The insulator has just enough extra anions to take the electrons of the faces' cut bonds. The insulator was melted and quenched between the faces by the learned potential PET-MAD, with every mass set to 25 u, under restraints that keep the channel whole, its back bonds free of anions, the anions apart and the film unpolarised. Then r²SCAN relaxed it for up to about eight steps at one k-point, with the channel's inner planes held, and lined up the two sides by the potentials at their atoms. The insulator's edges are medians over 6 cells of the glass alone, which PET-MAD quenched and r²SCAN relaxed. They are from PBE0 with 1/ε∞ of exact exchange, in one snapshot of PET-MAD's zero-point and 300 K vibrations. The channel's edges are HSE06's at r²SCAN's lattice, with the valence edge raised as spin–orbit coupling raises r²SCAN's. The code is our DFT code, but for the channel's lattice and spin–orbit shift and the glass's ε∞, which are VASP's.", "check_against_measurements": {"summary": "This method failed its check, against internal photoemission from one group on 12 channels and photoemission from seven groups on silicon. Between channels, a change in the insulator's conduction edge over the channel's valence edge was 0.68 eV off (root mean square), where 0.5 was allowed and predicting no change gives 0.70. A change of insulator was 0.69 eV off for electrons, against 0.64, and 0.87 for holes, against 0.92. Without silica, both were about twice as far off as predicting no change. Against internal photoemission, the conduction edges of insulators other than silica lay 0.5 eV too low on silicon, on average, and 0.5 eV too high on germanium. Barriers for holes were 0.7 eV too high on average, and Al₂O₃'s and HfO₂'s on silicon 0.9 to 2.3 eV too high. Nine of the alloy channels weren't compared, SiGe among them. The channel's gap, which the barrier for electrons subtracts, is unchecked, as are the density, the permittivity and the bonds.", "properties": {}}, "caveats": ["The potential feels no long-range field, and it sets where the ions near the interface end up, and so the interface's dipole. Melting eight pairs again in r²SCAN moved their mean barriers by up to 0.7 eV, and the standard errors leave that out.", "A stack has a gap if r²SCAN gives it over 0.3 eV at its one k-point. The others are averaged in, and the mean is unsound if they are the majority.", "By our own rule, a cell is partly crystallised if its cations' strongest Bragg peak is over half a perfect crystal's. Glassy ones have 0.15 to 0.4 of it, and some lie between.", "The hybrid's gaps of these glasses can miss those of real films by about 2 eV either way. Silica's is 9.9 eV against a measured 8.9 (Afanas'ev and Stesmans, 2000)."], "this_stack": {"electron_barrier_ev": null, "hole_barrier_ev": null, "r2scan_gap_at_one_k_point_ev": 0.037}, "mean_of_all_stacks": {"electron_barrier_ev": null, "hole_barrier_ev": null, "percent_with_a_gap": 20.0}, "partly_crystallised": false, "strongest_bragg_peak_of_the_cations": 0.277, "mean_atom_of_the_channel_faces": {"bonds_to_insulator_anions": 2.062, "bonds_to_insulator_cations": 0.0, "bonds_along_the_face": 0.0, "share_with_under_four_bonds": 0.0}, "largest_force_left_ev_angstrom": 0.147, "quench_ps": 14.4, "structure_from_learned_potential": {"lattice_angstrom": [[10.88, 0.0, 0.0], [0.0, 10.88, 0.0], [0.0, 0.0, 32.941]], "sites_fractional": [["Si", 0.9782, 0.9848, 0.4118], ["Si", 0.2786, 0.2722, 0.418], ["Si", 0.015, 0.5174, 0.4112], ["Si", 0.2171, 0.7357, 0.418], ["Si", 0.5179, 0.0146, 0.4132], ["Si", 0.7208, 0.2295, 0.4169], ["Si", 0.4811, 0.4903, 0.4181], ["Si", 0.7766, 0.7676, 0.411], ["Si", 0.1282, 0.37, 0.3745], ["Si", 0.3768, 0.1276, 0.3732], ["Si", 0.1234, 0.8778, 0.3721], ["Si", 0.3724, 0.6322, 0.3765], ["Si", 0.6226, 0.3799, 0.375], ["Si", 0.8701, 0.1307, 0.3735], ["Si", 0.6267, 0.8739, 0.372], ["Si", 0.8788, 0.6263, 0.3686], ["Si", 0.0003, 0.2507, 0.332], ["Si", 0.2517, 0.0022, 0.3317], ["Si", 0.0034, 0.7524, 0.329], ["Si", 0.2508, 0.5018, 0.3326], ["Si", 0.5013, 0.253, 0.3313], ["Si", 0.7506, 0.0014, 0.3307], ["Si", 0.4982, 0.7497, 0.332], ["Si", 0.7484, 0.4986, 0.3312], ["Si", 0.125, 0.125, 0.289], ["Si", 0.375, 0.375, 0.289], ["Si", 0.125, 0.625, 0.289], ["Si", 0.375, 0.875, 0.289], ["Si", 0.625, 0.125, 0.289], ["Si", 0.875, 0.375, 0.289], ["Si", 0.625, 0.625, 0.289], ["Si", 0.875, 0.875, 0.289], ["Si", 0.0, 0.0, 0.2477], ["Si", 0.25, 0.25, 0.2477], ["Si", 0.0, 0.5, 0.2477], ["Si", 0.25, 0.75, 0.2477], ["Si", 0.5, 0.0, 0.2477], ["Si", 0.75, 0.25, 0.2477], ["Si", 0.5, 0.5, 0.2477], ["Si", 0.75, 0.75, 0.2477], ["Si", 0.125, 0.375, 0.2064], ["Si", 0.375, 0.125, 0.2064], ["Si", 0.125, 0.875, 0.2064], ["Si", 0.375, 0.625, 0.2064], ["Si", 0.625, 0.375, 0.2064], ["Si", 0.875, 0.125, 0.2064], ["Si", 0.625, 0.875, 0.2064], ["Si", 0.875, 0.625, 0.2064], ["Si", 0.0, 0.25, 0.1651], ["Si", 0.25, 0.0, 0.1651], ["Si", 0.0, 0.75, 0.1651], ["Si", 0.25, 0.5, 0.1651], ["Si", 0.5, 0.25, 0.1651], ["Si", 0.75, 0.0, 0.1651], ["Si", 0.5, 0.75, 0.1651], ["Si", 0.75, 0.5, 0.1651], ["Si", 0.125, 0.125, 0.1239], ["Si", 0.375, 0.375, 0.1239], ["Si", 0.125, 0.625, 0.1239], ["Si", 0.375, 0.875, 0.1239], ["Si", 0.625, 0.125, 0.1239], ["Si", 0.875, 0.375, 0.1239], ["Si", 0.625, 0.625, 0.1239], ["Si", 0.875, 0.875, 0.1239], ["Si", 0.0039, 0.9954, 0.0856], ["Si", 0.253, 0.2477, 0.0811], ["Si", 0.0048, 0.497, 0.0787], ["Si", 0.25, 0.7494, 0.0801], ["Si", 0.5021, 0.9982, 0.0813], ["Si", 0.7509, 0.2503, 0.0827], ["Si", 0.4959, 0.5033, 0.0814], ["Si", 0.7599, 0.7416, 0.0818], ["Si", 0.1331, 0.3695, 0.0363], ["Si", 0.3792, 0.1231, 0.0388], ["Si", 0.1162, 0.8729, 0.0414], ["Si", 0.3856, 0.6383, 0.037], ["Si", 0.6264, 0.378, 0.0426], ["Si", 0.8872, 0.1234, 0.0456], ["Si", 0.6357, 0.8715, 0.0427], ["Si", 0.882, 0.6201, 0.035], ["Si", 0.0218, 0.2174, 0.0001], ["Si", 0.2293, 0.0092, 0.0024], ["Si", 0.9859, 0.7706, 0.9928], ["Si", 0.2519, 0.4232, 0.9775], ["Si", 0.4916, 0.2712, 0.9998], ["Si", 0.788, 0.9817, 0.006], ["Si", 0.5406, 0.7351, 0.9967], ["Si", 0.7296, 0.5102, 0.9971], ["O", 0.7193, 0.0516, 0.7874], ["O", 0.163, 0.6044, 0.6991], ["O", 0.635, 0.6236, 0.9847], ["In", 0.744, 0.723, 0.8336], ["In", 0.477, 0.936, 0.514], ["O", 0.9943, 0.5629, 0.6055], ["In", 0.8292, 0.8421, 0.6485], ["O", 0.434, 0.7464, 0.5193], ["O", 0.0837, 0.6052, 0.5315], ["In", 0.3015, 0.1004, 0.8322], ["O", 0.5186, 0.5405, 0.462], ["O", 0.5635, 0.0974, 0.5348], ["O", 0.855, 0.7856, 0.5833], ["O", 0.2726, 0.9204, 0.9665], ["O", 0.7779, 0.9489, 0.7054], ["O", 0.6504, 0.8433, 0.5234], ["O", 0.4343, 0.1441, 0.6548], ["In", 0.9595, 0.9051, 0.8635], ["In", 0.7923, 0.1154, 0.6716], ["O", 0.5434, 0.5989, 0.5721], ["In", 0.6248, 0.9989, 0.8409], ["In", 0.2624, 0.2096, 0.5223], ["O", 0.6436, 0.3374, 0.5585], ["O", 0.9256, 0.7146, 0.8572], ["O", 0.4567, 0.2431, 0.7342], ["O", 0.6606, 0.362, 0.7891], ["In", 0.459, 0.749, 0.6002], ["O", 0.3791, 0.5707, 0.8107], ["In", 0.7046, 0.2076, 0.5146], ["In", 0.1894, 0.6552, 0.9198], ["In", 0.3872, 0.7565, 0.8285], ["In", 0.4932, 0.2094, 0.8972], ["O", 0.4957, 0.9621, 0.7296], ["In", 0.6507, 0.8788, 0.7513], ["O", 0.2007, 0.3533, 0.9378], ["In", 0.7653, 0.248, 0.9432], ["In", 0.0884, 0.9603, 0.6755], ["O", 0.1319, 0.1167, 0.9826], ["O", 0.1631, 0.4276, 0.7912], ["In", 0.823, 0.9072, 0.5337], ["O", 0.2491, 0.7582, 0.5801], ["O", 0.4481, 0.3656, 0.8674], ["O", 0.8734, 0.8798, 0.4212], ["In", 0.9804, 0.2078, 0.8373], ["In", 0.4683, 0.4224, 0.5744], ["In", 0.2487, 0.9547, 0.585], ["O", 0.0663, 0.9421, 0.5592], ["In", 0.8162, 0.3893, 0.7454], ["O", 0.9557, 0.2298, 0.7732], ["O", 0.7467, 0.6969, 0.4529], ["O", 0.4189, 0.6821, 0.6589], ["O", 0.259, 0.5708, 0.9712], ["In", 0.2717, 0.6532, 0.5208], ["O", 0.8065, 0.8197, 0.7827], ["O", 0.3128, 0.7752, 0.7652], ["In", 0.0407, 0.2867, 0.6701], ["In", 0.6516, 0.6229, 0.6808], ["O", 0.3908, 0.3752, 0.9871], ["O", 0.027, 0.8007, 0.6455], ["O", 0.932, 0.2704, 0.6175], ["In", 0.5271, 0.1169, 0.5972], ["In", 0.7335, 0.6374, 0.5856], ["O", 0.3173, 0.1035, 0.8998], ["O", 0.1777, 0.4004, 0.6343], ["O", 0.6604, 0.2115, 0.6348], ["O", 0.9576, 0.8104, 0.5015], ["O", 0.7634, 0.8973, 0.8743], ["O", 0.026, 0.8895, 0.734], ["O", 0.8746, 0.547, 0.7787], ["In", 0.7068, 0.4, 0.8497], ["In", 0.2837, 0.426, 0.8467], ["O", 0.2706, 0.9342, 0.6899], ["O", 0.5612, 0.2282, 0.9581], ["O", 0.6418, 0.4636, 0.7153], ["O", 0.2813, 0.0131, 0.5226], ["O", 0.8665, 0.0159, 0.6239], ["In", 0.5955, 0.1906, 0.7714], ["O", 0.5731, 0.7061, 0.7339], ["O", 0.7644, 0.5802, 0.5269], ["O", 0.956, 0.2443, 0.9566], ["In", 0.9891, 0.1155, 0.5822], ["O", 0.2105, 0.2437, 0.6992], ["O", 0.3851, 0.5104, 0.7297], ["O", 0.5431, 0.0076, 0.8994], ["O", 0.2408, 0.2245, 0.4622], ["O", 0.0424, 0.0337, 0.4527], ["O", 0.1526, 0.5458, 0.8701], ["O", 0.4592, 0.9509, 0.452], ["In", 0.2874, 0.2426, 0.6327], ["O", 0.0051, 0.0019, 0.8104], ["O", 0.8461, 0.0964, 0.5378], ["In", 0.0458, 0.743, 0.582], ["In", 0.3764, 0.9183, 0.916], ["In", 0.6794, 0.907, 0.9308], ["In", 0.9155, 0.6263, 0.4922], ["In", 0.9988, 0.5889, 0.6675], ["O", 0.1051, 0.2604, 0.5535], ["O", 0.9967, 0.0841, 0.8884], ["O", 0.979, 0.1158, 0.6964], ["O", 0.0878, 0.6929, 0.7879], ["O", 0.5261, 0.8164, 0.9546], ["O", 0.8702, 0.8705, 0.9833], ["O", 0.903, 0.383, 0.8498], ["O", 0.2657, 0.9128, 0.835], ["In", 0.9308, 0.7146, 0.7502], ["In", 0.1419, 0.1857, 0.9162], ["O", 0.174, 0.2434, 0.8493], ["O", 0.653, 0.7587, 0.6339], ["O", 0.5679, 0.8265, 0.8191], ["O", 0.1591, 0.0859, 0.6233], ["O", 0.9527, 0.484, 0.4539], ["In", 0.1596, 0.8916, 0.7809], ["In", 0.767, 0.35, 0.6062], ["O", 0.8449, 0.6855, 0.6925], ["O", 0.7346, 0.5121, 0.6332], ["O", 0.3384, 0.7471, 0.8923], ["O", 0.0445, 0.7419, 0.9489], ["O", 0.6907, 0.2391, 0.8844], ["O", 0.3798, 0.381, 0.4249], ["In", 0.6071, 0.6656, 0.499], ["In", 0.3563, 0.0905, 0.7145], ["In", 0.402, 0.8004, 0.7098], ["O", 0.3791, 0.2382, 0.5739], ["O", 0.2995, 0.4753, 0.5471], ["In", 0.3138, 0.5195, 0.6709], ["O", 0.12, 0.6218, 0.4216], ["O", 0.7597, 0.2781, 0.4612], ["O", 0.764, 0.4334, 0.9571], ["O", 0.4426, 0.9387, 0.5891], ["In", 0.1463, 0.2643, 0.7591], ["O", 0.9487, 0.4234, 0.6994], ["In", 0.5388, 0.5278, 0.7708], ["In", 0.004, 0.5479, 0.8286], ["In", 0.2349, 0.5886, 0.7609], ["O", 0.2266, 0.779, 0.4663], ["In", 0.9004, 0.0342, 0.7555], ["O", 0.4397, 0.4013, 0.64], ["In", 0.1152, 0.4454, 0.5727], ["In", 0.5559, 0.3078, 0.6839], ["O", 0.6202, 0.1195, 0.4267], ["O", 0.4924, 0.131, 0.8252], ["In", 0.1185, 0.9214, 0.495], ["O", 0.6387, 0.5698, 0.832], ["O", 0.2366, 0.0945, 0.7705], ["O", 0.7431, 0.0556, 0.9646], ["O", 0.723, 0.2282, 0.7179]]}, "structure_after_r2scan": {"lattice_angstrom": [[10.88, 0.0, 0.0], [0.0, 10.88, 0.0], [0.0, 0.0, 32.941]], "sites_fractional": [["Si", 0.9723, 0.985, 0.4115], ["Si", 0.2735, 0.2726, 0.4164], ["Si", 0.0122, 0.5179, 0.411], ["Si", 0.2126, 0.7366, 0.4178], ["Si", 0.5126, 0.0147, 0.4127], ["Si", 0.7157, 0.229, 0.4168], ["Si", 0.4753, 0.4905, 0.4174], ["Si", 0.7718, 0.7673, 0.4105], ["Si", 0.1241, 0.3709, 0.3735], ["Si", 0.3735, 0.1283, 0.3723], ["Si", 0.1204, 0.8793, 0.372], ["Si", 0.3689, 0.6338, 0.3759], ["Si", 0.6202, 0.3808, 0.375], ["Si", 0.866, 0.132, 0.3732], ["Si", 0.6225, 0.8741, 0.3714], ["Si", 0.8759, 0.6265, 0.3682], ["Si", 0.9982, 0.2493, 0.3316], ["Si", 0.2503, 0.0011, 0.3313], ["Si", 0.0024, 0.7518, 0.3294], ["Si", 0.2495, 0.5015, 0.3326], ["Si", 0.5007, 0.2527, 0.3315], ["Si", 0.7491, 0.0005, 0.3309], ["Si", 0.4968, 0.7488, 0.3316], ["Si", 0.7473, 0.4976, 0.331], ["Si", 0.125, 0.125, 0.289], ["Si", 0.375, 0.375, 0.289], ["Si", 0.125, 0.625, 0.289], ["Si", 0.375, 0.875, 0.289], ["Si", 0.625, 0.125, 0.289], ["Si", 0.875, 0.375, 0.289], ["Si", 0.625, 0.625, 0.289], ["Si", 0.875, 0.875, 0.289], ["Si", 0.0, 0.0, 0.2477], ["Si", 0.25, 0.25, 0.2477], ["Si", 0.0, 0.5, 0.2477], ["Si", 0.25, 0.75, 0.2477], ["Si", 0.5, 0.0, 0.2477], ["Si", 0.75, 0.25, 0.2477], ["Si", 0.5, 0.5, 0.2477], ["Si", 0.75, 0.75, 0.2477], ["Si", 0.125, 0.375, 0.2064], ["Si", 0.375, 0.125, 0.2064], ["Si", 0.125, 0.875, 0.2064], ["Si", 0.375, 0.625, 0.2064], ["Si", 0.625, 0.375, 0.2064], ["Si", 0.875, 0.125, 0.2064], ["Si", 0.625, 0.875, 0.2064], ["Si", 0.875, 0.625, 0.2064], ["Si", 0.0, 0.25, 0.1651], ["Si", 0.25, 0.0, 0.1651], ["Si", 0.0, 0.75, 0.1651], ["Si", 0.25, 0.5, 0.1651], ["Si", 0.5, 0.25, 0.1651], ["Si", 0.75, 0.0, 0.1651], ["Si", 0.5, 0.75, 0.1651], ["Si", 0.75, 0.5, 0.1651], ["Si", 0.125, 0.125, 0.1239], ["Si", 0.375, 0.375, 0.1239], ["Si", 0.125, 0.625, 0.1239], ["Si", 0.375, 0.875, 0.1239], ["Si", 0.625, 0.125, 0.1239], ["Si", 0.875, 0.375, 0.1239], ["Si", 0.625, 0.625, 0.1239], ["Si", 0.875, 0.875, 0.1239], ["Si", 0.0029, 0.9963, 0.0849], ["Si", 0.2546, 0.2447, 0.0824], ["Si", 0.0028, 0.4975, 0.0802], ["Si", 0.2523, 0.7505, 0.0815], ["Si", 0.5047, 0.9958, 0.0813], ["Si", 0.7484, 0.2506, 0.0824], ["Si", 0.4947, 0.5032, 0.0815], ["Si", 0.7599, 0.7414, 0.0818], ["Si", 0.1293, 0.3664, 0.0402], ["Si", 0.3768, 0.1177, 0.0398], ["Si", 0.1188, 0.8713, 0.0422], ["Si", 0.3847, 0.6413, 0.0366], ["Si", 0.6188, 0.3733, 0.0421], ["Si", 0.8818, 0.1233, 0.0446], ["Si", 0.6406, 0.8731, 0.0415], ["Si", 0.8778, 0.6147, 0.0358], ["Si", 0.0217, 0.2198, 0.0022], ["Si", 0.2263, 0.0103, 0.0021], ["Si", 0.9875, 0.7643, 0.9968], ["Si", 0.2537, 0.4416, 0.9876], ["Si", 0.4832, 0.2625, 0.9999], ["Si", 0.7916, 0.9789, 0.0035], ["Si", 0.5458, 0.7319, 0.998], ["Si", 0.7263, 0.5003, 0.9973], ["O", 0.6815, 0.0564, 0.7862], ["O", 0.1291, 0.6037, 0.6974], ["O", 0.6344, 0.6156, 0.9854], ["In", 0.6986, 0.7365, 0.8339], ["In", 0.4582, 0.9382, 0.5126], ["O", 0.9632, 0.565, 0.6031], ["In", 0.8023, 0.8451, 0.6473], ["O", 0.4181, 0.7482, 0.5208], ["O", 0.0648, 0.6081, 0.5307], ["In", 0.2632, 0.1153, 0.8303], ["O", 0.508, 0.5418, 0.4615], ["O", 0.5452, 0.0991, 0.5331], ["O", 0.8321, 0.7935, 0.5816], ["O", 0.2729, 0.9298, 0.9649], ["O", 0.7451, 0.9538, 0.7042], ["O", 0.6345, 0.8482, 0.5175], ["O", 0.4099, 0.1481, 0.6532], ["In", 0.9129, 0.9182, 0.8664], ["In", 0.7704, 0.1211, 0.6725], ["O", 0.5292, 0.5988, 0.5709], ["In", 0.5823, 0.0107, 0.8403], ["In", 0.2443, 0.2111, 0.5205], ["O", 0.6227, 0.339, 0.5564], ["O", 0.8761, 0.7221, 0.8583], ["O", 0.4223, 0.249, 0.7317], ["O", 0.6217, 0.3688, 0.7876], ["In", 0.4403, 0.75, 0.5976], ["O", 0.3418, 0.571, 0.8082], ["In", 0.6871, 0.2089, 0.5135], ["In", 0.1658, 0.6249, 0.9179], ["In", 0.3552, 0.7539, 0.8275], ["In", 0.4579, 0.2158, 0.9009], ["O", 0.4578, 0.9659, 0.7283], ["In", 0.615, 0.8865, 0.7496], ["O", 0.1883, 0.4499, 0.9439], ["In", 0.7648, 0.2405, 0.9359], ["In", 0.0512, 0.9655, 0.674], ["O", 0.1293, 0.1208, 0.9843], ["O", 0.1387, 0.4183, 0.786], ["In", 0.8065, 0.9078, 0.5298], ["O", 0.2278, 0.7596, 0.5797], ["O", 0.4187, 0.3708, 0.8676], ["O", 0.8677, 0.8795, 0.4205], ["In", 0.9292, 0.2379, 0.8378], ["In", 0.4484, 0.4244, 0.5723], ["In", 0.2299, 0.957, 0.5853], ["O", 0.0482, 0.9426, 0.5586], ["In", 0.7812, 0.3944, 0.7436], ["O", 0.912, 0.2346, 0.7744], ["O", 0.7381, 0.6948, 0.4516], ["O", 0.3937, 0.6875, 0.6569], ["O", 0.3001, 0.5799, 0.9997], ["In", 0.2543, 0.6548, 0.5209], ["O", 0.7695, 0.824, 0.7814], ["O", 0.2746, 0.7814, 0.7659], ["In", 0.0156, 0.292, 0.6667], ["In", 0.617, 0.6285, 0.6782], ["O", 0.3737, 0.3528, 0.9825], ["O", 0.0003, 0.7968, 0.6451], ["O", 0.9107, 0.2742, 0.6142], ["In", 0.5063, 0.118, 0.5956], ["In", 0.72, 0.6368, 0.5849], ["O", 0.2717, 0.1238, 0.8999], ["O", 0.1531, 0.4066, 0.6316], ["O", 0.6402, 0.2111, 0.6334], ["O", 0.9443, 0.8098, 0.4999], ["O", 0.7158, 0.9103, 0.8749], ["O", 0.9922, 0.8938, 0.7337], ["O", 0.8442, 0.55, 0.7754], ["In", 0.6432, 0.4073, 0.8495], ["In", 0.2511, 0.4257, 0.8416], ["O", 0.2355, 0.9379, 0.6876], ["O", 0.5505, 0.2144, 0.9584], ["O", 0.6089, 0.4694, 0.7129], ["O", 0.2642, 0.0137, 0.5221], ["O", 0.8662, 0.0188, 0.629], ["In", 0.5595, 0.1968, 0.7694], ["O", 0.5394, 0.7135, 0.7318], ["O", 0.7503, 0.5818, 0.526], ["O", 0.9625, 0.257, 0.9575], ["In", 0.9711, 0.1176, 0.5805], ["O", 0.1828, 0.2472, 0.6966], ["O", 0.3517, 0.526, 0.7271], ["O", 0.4873, 0.0126, 0.8978], ["O", 0.2322, 0.2242, 0.4599], ["O", 0.032, 0.0352, 0.4528], ["O", 0.1132, 0.5394, 0.8651], ["O", 0.4472, 0.951, 0.4502], ["In", 0.2647, 0.2481, 0.6298], ["O", 0.9755, 0.9978, 0.812], ["O", 0.8249, 0.0957, 0.5384], ["In", 0.0235, 0.7456, 0.5812], ["In", 0.3103, 0.9236, 0.9052], ["In", 0.6267, 0.9307, 0.9312], ["In", 0.9006, 0.625, 0.4906], ["In", 0.9641, 0.59, 0.6658], ["O", 0.086, 0.2615, 0.5512], ["O", 0.9275, 0.1166, 0.8886], ["O", 0.9547, 0.1268, 0.6996], ["O", 0.0511, 0.6959, 0.7883], ["O", 0.5162, 0.8025, 0.9555], ["O", 0.8833, 0.8719, 0.9852], ["O", 0.8454, 0.4059, 0.8514], ["O", 0.2453, 0.924, 0.8396], ["In", 0.8957, 0.7203, 0.7489], ["In", 0.0958, 0.1937, 0.9136], ["O", 0.1285, 0.2545, 0.8501], ["O", 0.6289, 0.7625, 0.6311], ["O", 0.5285, 0.837, 0.8176], ["O", 0.1365, 0.0918, 0.6217], ["O", 0.9486, 0.4832, 0.4532], ["In", 0.1225, 0.8937, 0.7831], ["In", 0.7434, 0.3519, 0.6046], ["O", 0.8118, 0.6892, 0.6911], ["O", 0.7118, 0.514, 0.633], ["O", 0.3013, 0.7366, 0.8911], ["O", 0.0503, 0.7191, 0.9554], ["O", 0.6542, 0.2395, 0.8828], ["O", 0.3748, 0.3806, 0.4235], ["In", 0.5928, 0.6674, 0.4984], ["In", 0.3215, 0.0955, 0.7119], ["In", 0.3637, 0.8031, 0.709], ["O", 0.3596, 0.2398, 0.5721], ["O", 0.2789, 0.477, 0.5459], ["In", 0.2842, 0.5266, 0.668], ["O", 0.1202, 0.6191, 0.4206], ["O", 0.7532, 0.2787, 0.4611], ["O", 0.7582, 0.4196, 0.9577], ["O", 0.424, 0.9407, 0.5882], ["In", 0.1005, 0.2579, 0.7549], ["O", 0.9165, 0.4223, 0.6972], ["In", 0.5047, 0.5349, 0.7673], ["In", 0.9538, 0.5626, 0.83], ["In", 0.195, 0.589, 0.7593], ["O", 0.2178, 0.7794, 0.466], ["In", 0.8665, 0.0329, 0.7581], ["O", 0.4135, 0.4064, 0.638], ["In", 0.0898, 0.4471, 0.5702], ["In", 0.527, 0.3091, 0.6816], ["O", 0.6151, 0.1186, 0.4265], ["O", 0.4528, 0.1419, 0.8225], ["In", 0.1055, 0.9206, 0.4948], ["O", 0.595, 0.5814, 0.8282], ["O", 0.1985, 0.0937, 0.7695], ["O", 0.7424, 0.0506, 0.9617], ["O", 0.6891, 0.2339, 0.7168]]}, "definitions": "The barrier for holes is the channel's valence edge less the insulator's, and that for electrons is the insulator's conduction edge less the channel's. By our own rule, the glass's valence edge passes over one filled level for every 20 anions, which in oxides usually puts it 0.2 to 0.7 eV under the highest, and with nitrogen can put it further. Its conduction edge passes over up to as many empty levels that are spread over fewer than ten atoms.", "notes_on_the_results": {"why_null": "Most of this design's stacks have no gap, so charge can cross their interfaces and pin the line-up. The mean barriers are left null, as are those of each stack with no gap."}, "run_times": ["r²SCAN and HSE06 on the channel's crystal in our DFT code (8 atoms): 26 s on 16 vCPUs (Intel Xeon).", "melt, quench and vibrations of the glass with PET-MAD, 6 runs (115 atoms): 1,498 to 3,510 s each on 4 vCPUs (AMD EPYC, Intel Xeon).", "r²SCAN relaxation of the glass in our DFT code, 6 runs (115 atoms): 99 to 531 s each on 16 vCPUs (AMD EPYC, Intel Xeon).", "levels of the glass in our DFT code, once with HSE06 and twice with dielectric-dependent PBE0, 6 runs (115 atoms): 359 to 813 s each on 16 vCPUs (AMD EPYC, Intel Xeon).", "melt and quench of the insulator on the channel with PET-MAD, 10 runs (234 atoms): 618 to 1,409 s each on 16 vCPUs (AMD EPYC, Intel Xeon).", "r²SCAN relaxation of the stack in our DFT code, 10 runs (234 atoms): 127 to 405 s each on 16 vCPUs (AMD EPYC, Intel Xeon)."]}